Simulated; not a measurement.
{"formula": "YMn2Ga2C", "space_group": "P4/mmm", "property": "optical response and colour of a metal", "method": {"name": "r²SCAN", "program": "dft", "known_error": "In our tests on 21 metals, its reflectance near 633 nm missed the measured one by 4 percentage points in the median, but by 19 to 28 in copper, TiN and AuAl₂, and in an earlier test by 38 in VN."}, "notes": ["The spectrum is that of independent particles, without local fields or spin–orbit coupling. The free electrons' damping isn't calculated, but taken as 0.1 eV. The transitions between bands are smeared by 0.1 eV, and their lifetimes, which would smooth peaks and dips, are left out.", "A reflectance is a flat surface's at normal incidence, and the colour is that of its mirror reflection in daylight. They and ε are means over polarisations. The film is free-standing and has that mean ε, and the sunlight is AM1.5G. The sphere is far smaller than the wavelength, and a value for a range is a mean over photon energy. The dip is the lowest clear local minimum from 390 to 750 nm, and its place is only rough.", "These are the figures of the magnetic order that is given, and can change much with that order. The plasma energy and colour can be far off if the moments are false.", "The lowest plasmon is taken as the first energy at which ε₁ rises through zero with an ε₂ under 2, or under 5 if that zero is sharp. The strongest peak of energy loss can lie far higher. Over 8 eV ε₁ often grazes zero, so the plasmon can be many eV wide, and another zero could have counted. Its energy hasn't been tested against measurement.", "The remaining notes are on the crystal's structure and ground state.", "r²SCAN can give a metal moments that are too large, or that the real one lacks, and can choose the wrong order."], "values": {"unscreened_plasma_energy_of_free_electrons_eV": 3.08, "least_unscreened_plasma_energy_over_polarisations_eV": 3.02, "polarisation_of_plasmon_and_onset": "none, as they are those of the mean ε", "lowest_plasmon_eV": 15.22, "interband_onset_eV": null, "reflectance_percent": {"450 nm": 46, "550 nm": 53, "633 nm": 56, "650 nm": 56}, "permittivity_at_633_nm": {"ε1": 0.01, "ε2": 24}, "dip_in_reflectance": {"wavelength_nm": 410, "reflectance_percent": 44}, "interband_ε2": {"0.5 eV": 43, "0.75 eV": 30, "1 eV": 29, "1.25 eV": 24, "1.5 eV": 23, "2 eV": 23, "3 eV": 13, "5 eV": 8.0}, "colour_CIELAB": {"L*": 78, "a*": 0, "b*": 7, "C*": 7}, "sunlight_absorbed_by_an_opaque_piece_percent": 46, "daylight_through_a_10_nm_film_percent": 24, "width_of_hyperbolic_range_eV": 0.0, "absorption_of_a_small_sphere_in_water_um2_per_um3": {"400 to 700 nm": 15, "700 to 1350 nm": 4.7}, "mean_interband_ε2_from_800_to_2500_nm": 29}, "structure": {"cell": {"a": 4.035, "c": 5.551}, "sites": [["Y", "1a", 0, 0, 0], ["Mn", "2e", 0, 0.5, 0.5], ["Ga", "2h", 0.5, 0.5, 0.2172], ["C", "1b", 0, 0, 0.5]], "relaxed_in": "r²SCAN", "starting_structure": "a calculated one from the Alexandria database"}, "ground_state": {"method": "r²SCAN", "program": "dft", "energy_above_hull_meV_per_atom": 8, "magnetic_order": "antiferromagnetic"}, "notes_on_the_results": {"notes": ["The free electrons' plasma energy is 3.08 eV (3.0 across c and 3.2 along c). The mean ε₁ first rises through zero at 0.74 eV, but with an ε₂ of 33 that is too damped to count as a plasmon. The lowest zero that is sharp, or has little loss, is the plasmon at 15.22 eV.", "The mean ε₂ of the transitions between bands is already over 1 at 0.3 eV, the lowest energy that is looked at, so no onset is given. A clear window, in which it stays under 1 just above the plasmon, is looked for only where the plasmon lies under 5 eV.", "At 633 nm, by axis, ε is −1.2 + 25i across c and 2.5 + 21i along c. Depending on the polarisation, it reflects 58% across c and 52% along c, a contrast of 6 points.", "The absorption of a small sphere of it in water has no strong, clear peak between 0.5 and 5 eV, but rises to 60 μm² per μm³ by 5 eV. The sphere's plasmon needs ε₁ near −3.5 and a small ε₂.", "From 4.65 eV to 5.50 eV, ε₁ is negative for one polarisation and positive for another, and that is the widest of several such stretches. But to count as hyperbolic it has to be larger in size than ε₂ in both, and no such range is 0.05 eV wide. Within that stretch it comes nearest at 4.80 eV, where ε is 0.58 + 8.1i across c and −2.9 + 8.1i along c."]}, "run_times": {"this_property": ["r²SCAN single point with independent-particle optics (12 atoms, 486 k-points, 86 empty bands, k·p interpolation between the k-points, spin-polarised): 9.2 min on 16 vCPUs (AMD EPYC)."]}}